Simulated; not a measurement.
{"formula": "ScFeRh2", "space_group": "P4/mmm", "property": "orbital make-up of the electronic states", "method": {"name": "r²SCAN, with Löwdin's projections of the states", "program": "our DFT code", "known_error": "In our tests on 61 crystals, our DFT code and VASP agreed within 0.05 eV on a centre and 1 point on a share nine times in ten, but another choice of orbitals often changes a share by 10 to 60% of itself, and typically moves a centre by 0.1 eV, or by 0.3 for an early metal's d and 0.7 for a metal's p."}, "notes": ["Our DFT code projects the states on free atoms' orbitals, made orthogonal by Löwdin's method, and our own script averages over energy, so counts and shares are approximate.", "A shell's centre is the mean energy of the middle 80% of its filled states, over all its element's atoms, and its marks are the means around their 10% and 90% points. Its count includes its share of the bonds, so a formally empty shell has one too.", "Energies are from the Fermi level, and states are counted down to −12 eV, or −17 for Sc 3d. A shell may have gaps between its marks, so its centre is a mean and needn't be a level. Weight in a distant band can pull a mark far out, and the centre too.", "Densities of states are of both spins, and are converged to about 5%, except beside narrow peaks and in dips. Those at the Fermi level are averaged over about 0.1 eV, so beside a steep edge they take in its tail.", "The rest of the states lies in shells that aren't named, such as most elements' outer s, or in no orbital, as between the atoms. Most metals' empty p shells aren't projected on, so their neighbours' counts and shares take in part of that weight.", "The d shell of Sc is wide enough to take in part of the neighbours' states, so its weight in the filled states and at the Fermi level can be too high.", "The remaining notes are on the crystal's structure and ground state.", "r²SCAN puts the magnetic metals Cr, Fe and Co too low in energy beside many of their compounds, so one that has been made can seem unstable, most of all where that element is among its competing phases.", "r²SCAN can give a metal moments that are too large, or that the real one lacks, and can choose the wrong order."], "caution": "The crystal's structure or ground state is in some doubt; see the notes after the results.", "values": {"filled_shells": {"Sc 3d": {"electrons_per_atom": 1.9, "centre_eV": -3.02, "lower_mark_eV": -4.9, "upper_mark_eV": -0.9}, "Fe 3d": {"electrons_per_atom": 6.3, "centre_eV": -4.03, "lower_mark_eV": -5.3, "upper_mark_eV": -1.4}, "Rh 4d": {"electrons_per_atom": 8.4, "centre_eV": -2.88, "lower_mark_eV": -4.6, "upper_mark_eV": -1.3}}, "states_at_the_fermi_level_per_eV_per_atom": 0.39, "mean_states_per_eV_per_atom_in_ranges_from_the_fermi_level": {"−1.5 to 0 eV": 0.64, "−0.3 to 0 eV": 0.35, "0 to 0.3 eV": 0.6, "0 to 1.5 eV": 0.89}, "shares_at_the_fermi_level_percent": {"Rh 4d": 45, "Fe 3d": 29, "Sc 3d": 10, "the rest": 16}, "states_at_the_fermi_level_per_eV_per_atom_of_its_element": {"Sc 3d": 0.16, "Fe 3d": 0.46, "Rh 4d": 0.35}}, "structure": {"cell": {"a": 4.301, "c": 3.196}, "sites": [["Sc", "1a", 0, 0, 0], ["Fe", "1c", 0.5, 0.5, 0], ["Rh", "2e", 0, 0.5, 0.5]], "relaxed_in": "r²SCAN", "starting_structure": "a calculated one from the Alexandria database"}, "ground_state": {"method": "r²SCAN", "program": "our DFT code", "energy_above_hull_meV_per_atom": 35, "magnetic_order": "antiferromagnetic", "kind_of_order_is_decided_in_this_method": false}, "notes_on_the_results": {"notes": ["Within 1.5 eV of the Fermi level the density of states, per eV and atom and averaged over about 0.1 eV, is highest (1.50) at +0.70 eV. It stays above half of that from +0.23 to +0.97 eV. Within 1.5 eV of the Fermi level it is lowest (0.34) at −0.15 eV.", "The remaining notes are on the crystal's structure and ground state.", "The magnetic order is undecided, since the lowest states are too close to rank with confidence."]}, "run_times": {"this_property": ["Our DFT code, r²SCAN single point with density of states (8 atoms, 396 k-points, 2,541-point k-mesh for the density of states, spin-polarised): 22 s on 16 vCPUs (AMD EPYC)."]}}